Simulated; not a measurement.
{"material": "Fd-3m YIr₂(100) on P6₃/mmc Tb(10-10)", "family": "joints between two conductors", "design": {"substrate": "Tb", "film": "YIr2", "fit": 1}, "method": "One abrupt interface between two stoichiometric slabs in vacuum, at 0 K, with the film strained to the substrate. Indices are on the axes of each space group's standard setting. Each crystal was relaxed beforehand in r²SCAN+rVV10 in VASP. The learned potential PET-MAD ranked its faces and endings, and with D3 chose the arrangement, and but for magnetic metals and some other magnets set the film's thinning and inner displacements and each slab's far face, which DFT holds as they are. r²SCAN+rVV10 in our DFT code (PAW, 480 eV, dipole correction) relaxed up to 6 Å on each side of the interface, and the same atoms of each slab alone, for up to three pairs of endings. The values are those of the pair with the highest work of separation less the cost of its two cuts, which is the potential's less what the bare slabs gain in DFT.", "check_against_measurements": {"summary": "The works were compared with published values for 30 pairs. The 6 pairs of solid elements, whose values rest on estimated surface energies, were 0.27 J/m² off (root mean square), but the 24 of a metal on a carbide, nitride or boride, mostly measured as liquid drops and then raised by 28% (the median by which the solid metals' calculated surface energies exceed their liquids' measured surface tensions), were 1.3 J/m² too high on average, and their differences hardly beat predicting none (1.15 against 1.26 J/m²). The work functions of 41 faces, nearly all of elements, were 0.31 eV off, and 0.11 eV too low on average. Works between other compounds, and the distance, are unchecked. About a fifth of the library was added after this comparison: most of its magnets, ordered alloys and semimetals, every crystal of over 24 atoms, and those with Pr, Nd or a noble gas.", "properties": {"work of separation": {"bar": "missed, with an error in a change of 1.18 J/m², against a bar of 0.45 and 1.44 for predicting no change", "least_change_taken_as_resolved": "1.45 J/m²"}, "contact potential": {"bar": "missed, with an error in a change of 0.41 eV, against a bar of 0.30 and 0.82 for predicting no change", "least_change_taken_as_resolved": "0.45 eV"}}}, "known_limit": "Where our DFT code holds a lanthanide's 4f shell in the core, it uses pslibrary's PAW files with an added f projector. That projector was set by agreement with VASP, so a repeat in VASP isn't wholly independent.", "warnings": ["The 4f electrons of Tb are held in the core, as for a trivalent atom, by pslibrary's PAW files with an added f projector that was set by agreement with VASP.", "Nothing tests how far the two crystals would react in time, or whether this interface could be grown. Other faces, endings or oxygen contents can give very different values."], "caution": "Some of these results are doubtful; see the notes after them.", "substrate": {"formula": "Tb", "space_group": "P6_3/mmc", "lattice_lengths_A": [3.636, 3.636, 5.632], "face": "(10-10)", "cells_in_the_ending": 1, "outer_planes_before_relaxing": "Tb, Tb at 1.0 Å", "bare_work_function_eV": 3.43}, "film": {"formula": "YIr2", "space_group": "Fd-3m", "lattice_lengths_A": [7.514, 7.514, 7.514], "face": "(100)", "cells_in_the_ending": 1, "outer_planes_before_relaxing": "Ir₂, Y at 0.9 Å, Ir₂ at 1.9 Å, Y at 2.8 Å", "on_the_relaxed_bare_face": "each element's outermost atom lies at a depth of 0.0 Å for Ir and 0.6 Å for Y", "note": "The lattice lengths are the unstrained crystal's, and the bare levels the strained film's.", "bare_work_function_eV": 4.78}, "fit": "3 cells of YIr₂(100) on 4 of Tb(10-10), with [001] along [1-210], in 81.9 Å² and 95 atoms; the film is strained by −0.1% and −3.2% in the plane and +2.1% along its normal", "values": {"work_of_separation_J_per_m2": 3.83, "shortest_distance_across_A": 2.61, "contact_potential_eV": 1.35}, "standard_errors": {}, "definitions": {"work_of_separation_J_per_m2": "The energy to part the interface into two relaxed slabs, with the film still strained.", "shortest_distance_across_A": "The shortest distance between an atom of the substrate and one of the film.", "contact_potential_eV": "The film's work function less the substrate's, on the bare faces that join."}, "search": ["the learned potential PET-MAD, with D3's dispersion, relaxed 30 placings of 3 pairs of endings, and has a work of separation of 4.00 J/m² for this one", "Tb ends, before relaxing and in one cell of its face, in Tb, Tb at 1.0 Å", "YIr₂ ends, before relaxing and in one cell of its face, in Ir₂, Y at 0.9 Å, Ir₂ at 1.9 Å, Y at 2.8 Å", "the potential has no spin, and was given Y in place of Tb"], "other_endings": ["in the same DFT with YIr₂ ending in Ir, Y at 0.9 Å, Ir₂ at 1.9 Å, Y at 2.8 Å (the cut goes through a plane of Ir₂, and leaves it partly filled, with Ir), which ranks 0.39 J/m² behind: contact potential +0.34 eV and work of separation 3.71 J/m², with a bare work function of 3.76 eV for YIr₂ and Ir–Tb nearest across (its joined cell's furthest atom, of Tb, moved 1.40 Å; less sure, for a rearranged joined cell)", "in the same DFT with YIr₂ ending in Y, Ir₂ at 0.9 Å, Y at 1.9 Å, Ir₂ at 2.8 Å, which ranks 1.34 J/m² behind: contact potential −0.21 eV and work of separation 2.48 J/m², with a bare work function of 3.22 eV for YIr₂ and Ir–Tb nearest across (its joined cell's furthest atom, of Tb, moved 1.05 Å)"], "bonding": "shortest distance across 2.61 Å (Ir–Tb, the film's atom first); contacts within 1.17 times their covalent radii and 0.7 Å of both atoms' shortest: Ir–Tb 33.0 per nm² at 2.61–3.47 Å, Y–Tb 8.5 per nm² at 3.16–3.64 Å", "structure": {"cell_A": [[-7.272, 0.0, 0.0], [-3.636, -11.264, 0.0], [0.0, 0.0, 38.4]], "symbols": "Tb Tb Tb Tb Tb Tb Tb Tb Tb Tb Tb Tb Tb Tb Tb Tb Tb Tb Tb Tb Tb Tb Tb Tb Tb Tb Tb Tb Tb Tb Tb Tb Y Ir Ir Y Ir Ir Y Ir Ir Y Ir Ir Y Ir Ir Y Ir Ir Y Ir Ir Y Ir Ir Y Ir Ir Y Ir Ir Y Ir Ir Y Ir Ir Y Ir Ir Y Ir Ir Y Ir Ir Y Ir Ir Y Ir Ir Y Ir Ir Y Ir Ir Y Ir Ir Y Ir Ir", "substrate_atoms": 32, "positions_from_the_learned_potential_A": [[-5.47, -1.41, 6.98], [-7.29, -4.23, 8.07], [-3.64, -1.41, 10.04], [-5.46, -4.23, 11.12], [-5.43, -1.49, 13.21], [-7.39, -4.17, 14.15], [-3.65, -1.49, 16.42], [-5.6, -4.2, 16.77], [-1.83, -1.41, 6.98], [-3.65, -4.23, 8.07], [-7.28, -1.41, 10.04], [-1.82, -4.23, 11.12], [-1.81, -1.34, 13.22], [-3.46, -4.26, 14.26], [-7.19, -1.24, 16.32], [-1.57, -3.52, 18.11], [-5.47, -7.04, 6.98], [-7.29, -9.86, 8.07], [-3.64, -7.04, 10.04], [-5.46, -9.86, 11.12], [-5.51, -7.03, 13.58], [-7.42, -9.97, 14.17], [-4.82, -6.96, 18.27], [-5.63, -9.67, 16.73], [-9.11, -7.04, 6.98], [-3.65, -9.86, 8.07], [-7.28, -7.04, 10.04], [-9.09, -9.86, 11.12], [-9.07, -7.04, 13.05], [-3.48, -9.74, 14.25], [-8.57, -6.92, 16.49], [-8.86, -10.35, 18.13], [-6.86, -8.8, 31.42], [-4.03, -0.36, 30.55], [-9.66, -9.72, 30.55], [-5.03, -10.67, 29.45], [-7.79, -9.72, 28.67], [-5.91, -0.37, 28.68], [-3.21, -1.28, 27.63], [-7.74, -7.85, 26.73], [-5.95, -9.74, 26.73], [-8.67, -10.67, 25.76], [-4.12, -2.22, 24.8], [-2.3, -0.34, 24.8], [-6.85, -8.82, 23.86], [-4.15, -0.37, 22.82], [-9.59, -9.78, 22.9], [-5.03, -10.73, 22.0], [-7.77, -9.72, 20.95], [-6.01, -0.33, 20.84], [-3.26, -1.28, 20.03], [-7.67, -7.83, 18.96], [-5.8, -9.78, 19.28], [-6.86, -1.29, 31.42], [-7.67, -4.12, 30.55], [-2.39, -2.21, 30.55], [-5.03, -3.16, 29.45], [-7.79, -2.21, 28.67], [-2.27, -4.12, 28.68], [-6.85, -5.04, 27.63], [-0.47, -0.34, 26.73], [-5.95, -2.23, 26.73], [-1.39, -3.16, 25.76], [-7.76, -5.98, 24.8], [-5.94, -4.1, 24.8], [-6.84, -1.31, 23.84], [-7.75, -4.09, 22.86], [-2.27, -2.21, 22.83], [-5.03, -3.14, 21.94], [-7.7, -2.28, 20.81], [-2.31, -4.12, 20.95], [-6.81, -5.07, 20.12], [-0.67, -0.43, 18.9], [-5.83, -2.14, 18.72], [-3.22, -5.04, 31.42], [-4.03, -7.87, 30.55], [-6.03, -5.96, 30.55], [-8.67, -6.92, 29.45], [-4.15, -5.96, 28.67], [-5.91, -7.88, 28.68], [-3.21, -8.79, 27.63], [-4.11, -4.1, 26.73], [-2.32, -5.98, 26.73], [-5.03, -6.92, 25.76], [-4.12, -9.73, 24.8], [-9.57, -7.85, 24.8], [-3.21, -5.01, 23.85], [-4.13, -7.84, 22.92], [-5.91, -5.96, 22.92], [-8.64, -6.91, 22.04], [-4.11, -5.97, 20.97], [-5.96, -7.85, 21.03], [-3.2, -8.77, 20.29], [-4.19, -4.11, 19.05], [-2.18, -6.12, 19.12]], "relaxed_positions_A": [[-5.47, -1.41, 6.98], [-7.29, -4.23, 8.07], [-3.64, -1.41, 10.04], [-5.46, -4.23, 11.12], [-5.42, -1.52, 13.22], [-7.41, -4.15, 14.18], [-3.57, -1.44, 16.36], [-5.43, -4.22, 16.65], [-1.83, -1.41, 6.98], [-3.65, -4.23, 8.07], [-7.28, -1.41, 10.04], [-1.82, -4.23, 11.12], [-1.8, -1.32, 13.23], [-3.4, -4.21, 14.2], [-7.14, -1.26, 16.31], [-1.62, -3.58, 17.98], [-5.47, -7.04, 6.98], [-7.29, -9.86, 8.07], [-3.64, -7.04, 10.04], [-5.46, -9.86, 11.12], [-5.47, -7.01, 13.54], [-7.45, -9.98, 14.16], [-4.92, -6.96, 18.25], [-5.49, -9.66, 16.61], [-9.11, -7.04, 6.98], [-3.65, -9.86, 8.07], [-7.28, -7.04, 10.04], [-9.09, -9.86, 11.12], [-9.04, -7.03, 13.07], [-3.45, -9.79, 14.17], [-8.62, -6.96, 16.47], [-8.78, -10.34, 18.02], [-6.88, -8.81, 31.35], [-4.06, -0.37, 30.49], [-9.69, -9.73, 30.49], [-5.06, -10.68, 29.39], [-7.81, -9.73, 28.61], [-5.94, -0.38, 28.62], [-3.24, -1.3, 27.57], [-7.77, -7.86, 26.67], [-5.98, -9.75, 26.67], [-8.69, -10.68, 25.7], [-4.15, -2.23, 24.74], [-2.33, -0.36, 24.74], [-6.87, -8.83, 23.8], [-4.18, -0.37, 22.79], [-9.61, -9.78, 22.85], [-5.05, -10.74, 21.92], [-7.8, -9.75, 20.9], [-6.02, -0.32, 20.78], [-3.27, -1.3, 19.98], [-7.75, -7.85, 18.99], [-5.86, -9.8, 19.19], [-6.88, -1.3, 31.35], [-7.69, -4.13, 30.49], [-2.42, -2.22, 30.49], [-5.06, -3.17, 29.39], [-7.81, -2.22, 28.61], [-2.3, -4.14, 28.62], [-6.88, -5.05, 27.57], [-0.5, -0.35, 26.67], [-5.98, -2.24, 26.67], [-1.42, -3.17, 25.7], [-7.78, -5.99, 24.74], [-5.97, -4.11, 24.74], [-6.87, -1.31, 23.8], [-7.78, -4.09, 22.82], [-2.3, -2.22, 22.79], [-5.07, -3.14, 21.89], [-7.75, -2.3, 20.75], [-2.33, -4.13, 20.91], [-6.86, -5.06, 20.06], [-0.67, -0.45, 18.87], [-5.84, -2.12, 18.77], [-3.25, -5.05, 31.35], [-4.06, -7.88, 30.49], [-6.06, -5.98, 30.49], [-8.69, -6.93, 29.39], [-4.18, -5.97, 28.61], [-5.94, -7.89, 28.62], [-3.24, -8.81, 27.57], [-4.13, -4.11, 26.67], [-2.35, -5.99, 26.67], [-5.06, -6.93, 25.7], [-4.15, -9.74, 24.74], [-9.6, -7.87, 24.74], [-3.24, -5.02, 23.81], [-4.15, -7.86, 22.85], [-5.95, -5.98, 22.86], [-8.67, -6.91, 21.97], [-4.16, -5.97, 20.94], [-5.97, -7.87, 20.95], [-3.23, -8.8, 20.18], [-4.22, -4.07, 19.04], [-2.25, -6.09, 19.09]], "largest_force_eV_per_A": 0.036}, "notes_on_the_results": {"warnings": ["The joined cell has rearranged, moving an atom of Tb in Tb by 2.2 Å, and another search could end elsewhere.", "The crystals have begun to react or mix, and the values include that. These atoms have lost at least half of their shortest bonds to their own crystal, and are bonded to the other: 1 Tb of Tb (from Tb to Ir)."]}, "run_times": ["structure search with the learned potential PET-MAD and D3 (95 atoms): 162 s on 16 vCPUs (AMD EPYC).", "r²SCAN+rVV10 relaxation of a slab in our DFT code, 7 runs (32 to 95 atoms): 19 to 281 s each on 16 vCPUs (AMD EPYC, Intel Xeon).", "r²SCAN+rVV10 single point of a slab in our DFT code, 3 runs (95 atoms): 215 to 231 s each on 60 vCPUs (AMD EPYC, Intel Xeon).", "r²SCAN+rVV10 single point of a slab in our DFT code, 4 runs (32 to 63 atoms): 24 to 186 s each on 16 vCPUs (AMD EPYC, Intel Xeon)."]}